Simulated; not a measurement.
{"formula": "Ca3La4O9", "space_group": "R3", "property": "Seebeck coefficient against doping and temperature", "of": {"carriers": "holes"}, "method": {"name": "Boltzmann equation at a constant relaxation time, on HSE06's bands with spin–orbit coupling, as our own script fitted them to its levels and r²SCAN's", "program": "The DFT code and BoltzTraP2 26.3.1", "known_error": "In our only tests with gaps over 1 eV in r²SCAN, on three oxides and TiCoSb, whose gaps reach 2.2 eV, it fell short of all 14 measured coefficients, typically by a third. Our checks add no k-points between the lines that a note describes, so a value can occasionally be off by several times what they show, above all where many bands cross near an edge, as in a supercell."}, "notes": ["Each mass is that of one parabolic band with as many holes and the same conductivity or Seebeck coefficient.", "The values without an axis are for grains of all orientations side by side.", "While one sign of carrier conducts, the coefficient depends on how the relaxation time changes with energy, and not on its length. The second set of values has scattering in proportion to the density of states, which in doped crystals missed measurements by more, nearly always falling short, and sometimes had the wrong sign.", "Doping only moves the Fermi level in the static crystal's bands, which is crude at 10²¹ per cm³. Phonon drag and polarons are left out, and whether the crystal can be so doped or so heated isn't calculated.", "The remaining notes are on the crystal's structure and ground state.", "The gap in r²SCAN is typically 20 to 30% too narrow, by our tests."], "caution": "Some of these results are doubtful; see the notes after them.", "structure": {"cell": {"a": 6.029, "c": 26.612}, "sites": [["Ca", "3a", 0, 0, 0], ["Ca", "3a", 0, 0, 0.1808], ["Ca", "3a", 0, 0, 0.5635], ["La", "3a", 0, 0, 0.3064], ["La", "3a", 0, 0, 0.4365], ["La", "3a", 0, 0, 0.7376], ["La", "3a", 0, 0, 0.8722], ["O", "9b", 0.0229, 0.6668, 0.036], ["O", "9b", 0.0269, 0.3381, 0.9225], ["O", "9b", 0.0233, 0.6948, 0.4857]], "relaxed_in": "r²SCAN", "starting_structure": "a guess, made by putting other elements into a known structure and scaling its cell"}, "values": {"net_doping_per_cm3": [1e+18, 1e+19, 1e+20, 1e+21], "seebeck_coefficient_microvolt_per_K": {"300 K": [703, 505, 310, 130], "600 K": [771, 573, 375, 178], "900 K": [806, 608, 409, 211]}, "seebeck_coefficient_with_scattering_by_density_of_states_microvolt_per_K": {"300 K": [622, 424, 230, 67], "600 K": [719, 521, 323, 136], "900 K": [771, 572, 374, 181]}, "seebeck_coefficient_by_axis_microvolt_per_K": {"a": {"300 K": [688, 490, 294, 113], "600 K": [758, 559, 361, 165], "900 K": [795, 597, 399, 201]}, "c": {"300 K": [756, 559, 364, 172], "600 K": [804, 605, 406, 204], "900 K": [827, 629, 430, 230]}}, "conductivity_over_relaxation_time_1e18_per_ohm_m_s": {"300 K": [0.007, 0.07, 0.7, 6.1], "600 K": [0.0047, 0.047, 0.46, 4.1], "900 K": [0.0033, 0.033, 0.33, 3.0]}, "conductivity_over_relaxation_time_by_axis_1e18_per_ohm_m_s": {"a": {"300 K": [0.0083, 0.083, 0.82, 6.6], "600 K": [0.0049, 0.049, 0.48, 4.1], "900 K": [0.0033, 0.033, 0.33, 2.9]}, "c": {"300 K": [0.0044, 0.045, 0.45, 5.2], "600 K": [0.0042, 0.042, 0.42, 4.1], "900 K": [0.0034, 0.034, 0.34, 3.2]}}, "fermi_level_below_the_valence_band_top_eV": {"300 K": [-0.14, -0.08, -0.02, 0.06], "600 K": [-0.36, -0.24, -0.12, 0.01], "900 K": [-0.59, -0.41, -0.23, -0.04]}, "conductivity_mass_in_electron_masses": {"300 K": [4.0, 4.0, 4.1, 4.6], "600 K": [6.0, 6.0, 6.1, 6.9], "900 K": [8.4, 8.4, 8.5, 9.3]}, "seebeck_mass_in_electron_masses": {"300 K": [5.1, 5.1, 5.1, 5.0], "600 K": [4.3, 4.3, 4.3, 4.0], "900 K": [3.8, 3.8, 3.7, 3.5]}, "highest_power_factor_over_relaxation_time_1e10_W_per_m_K2_s": {"300 K": 11, "600 K": 13, "900 K": 14}, "doping_at_that_power_factor_per_cm3": {"300 K": 6e+20, "600 K": 9e+20, "900 K": 1e+21}, "seebeck_coefficient_at_that_power_factor_microvolt_per_K": {"300 K": 164, "600 K": 191, "900 K": 211}, "gap_of_these_bands_eV": 4.89}, "ground_state": {"method": "r²SCAN", "program": "dft", "energy_above_hull_meV_per_atom": 186, "magnetic_order": "none"}, "notes_on_the_results": {"notes": ["The bands are r²SCAN's, corrected by a fit to HSE06's own levels at 46 k-points. Near the edges the fit misses a point that is left out of it by about 3 meV, on average.", "The bands have a gap of 4.89 eV, against a gap of 3.82 eV in r²SCAN with spin–orbit coupling. HSE06 places f bands only roughly, so these results would be unreliable if the narrow f bands of La lay near a band edge, which this calculation doesn't tell.", "Within 0.3 eV of their top, the valence bands have maxima at Γ (one valley), at the zone-boundary point k = (0, 0.5, 1) (3 valleys, 0.05 eV lower), at Γ (one valley, 0.13 eV lower) and at Γ (one valley, 0.25 eV lower). Here k is in the reciprocal axes of the conventional cell. Valleys with a barrier of under 15 meV between them count as one. Where two bands cross, the interpolation can make the crossing look like a valley.", "The sums count the calculated bands' states within 1.2 eV of the band edges, with BoltzTraP2's limit on the Fermi function's argument (fd._FD_XMAX) set to 60. For the second set, our script finds the mean squared velocity at each energy in bins of 0.005 meV, on up to eight randomly shifted k-meshes.", "BoltzTraP2 interpolated the bands from 297 k-points that symmetry leaves distinct, and misses further points near the edges by about 1 meV. The crystal's lattice planes lie up to 8.9 Å apart, so each k-point near a band edge was put on a line of 16 across the zone, at right angles to those planes. As a check, the sums were repeated with lines of half as many, and with a Fourier series that is smoother from one line to the next, each time with other random shifts. That changes the given tables of Seebeck coefficients and conductivities by 3% or less, with a coefficient's size taken as at least 86 μV/K and at most 500.", "The highest power factor is sought among the dopings of 10¹⁷ to 10²¹ per cm³ that give the coefficient the carriers' own sign, and leave the Fermi level within 0.5 eV of the gap. At 900 K it is still rising at one of those limits.", "The remaining notes are on the crystal's structure and ground state.", "The crystal's relaxation moved far from the starting structure."]}, "run_times": {"this_property": ["r²SCAN+SOC single point with band energies, 5 runs (16 atoms, 32 k-points): from 12 s (bands at 4 k-points) to 53 s (bands at 41 k-points) on 16 vCPUs (AMD EPYC), summing to 2.3 min.", "Gaussian-process model of a hybrid's correction to the bands, 4 runs: 1 to 3 s each on 4 vCPUs (AMD EPYC), summing to 7 s.", "HSE06+SOC single point with band energies, 3 runs (16 atoms, 16 k-points, light settings): from 4.6 min (bands at 12 k-points) to 7.5 min (bands at 18 k-points) on 16 vCPUs (AMD EPYC), summing to 17 min.", "r²SCAN+SOC single point with band energies, 3 runs (16 atoms, 32 k-points, bands at 76 k-points): 51 s to 2.0 min each on 16 vCPUs (Intel Xeon), summing to 3.9 min.", "BoltzTraP2, band interpolation and Boltzmann transport, 3 runs (16 atoms, 32 bands): from 28 s (201 irreducible k-points) to 36 s (297 irreducible k-points) on 4 vCPUs (AMD EPYC), summing to 95 s.", "BoltzTraP2, band interpolation and search for valleys (16 atoms, 32 bands, 75 irreducible k-points): 5 s on 4 vCPUs (AMD EPYC).", "Together these used 6.4 vCPU-hours."]}}